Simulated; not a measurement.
{"formula": "HfZr2NbO", "space_group": "P4/mmm", "property": "orbital make-up of the electronic states", "method": {"name": "r²SCAN, with Löwdin's projections of the states", "program": "our DFT code", "known_error": "In our tests on 61 crystals, our DFT code and VASP agreed within 0.05 eV on a centre and 1 point on a share nine times in ten, but another choice of orbitals often changes a share by 10 to 60% of itself, and typically moves a centre by 0.1 eV, or by 0.3 for an early metal's d and 0.7 for a metal's p."}, "notes": ["Our DFT code projects the states on free atoms' orbitals, made orthogonal by Löwdin's method, and our own script averages over energy, so counts and shares are approximate.", "A shell's centre is the mean energy of the middle 80% of its filled states, over all its element's atoms, and its marks are the means around their 10% and 90% points. Its count includes its share of the bonds, so a formally empty shell has one too.", "What a shell has below the lowest energy that is counted, as in the 2s bands of N, O and F, is left out, so its count can be short.", "Energies are from the Fermi level, and states are counted down to −12 eV. A shell may have gaps between its marks, so its centre is a mean and needn't be a level. Weight in a distant band can pull a mark far out, and the centre too.", "Densities of states are of both spins, and are converged to about 5%, except beside narrow peaks and in dips. Those at the Fermi level are averaged over about 0.1 eV, so beside a steep edge they take in its tail.", "The rest of the states lies in shells that aren't named, such as most elements' outer s, or in no orbital, as between the atoms. Most metals' empty p shells aren't projected on, so their neighbours' counts and shares take in part of that weight.", "These states are calculated without spin–orbit coupling, which would split Hf 5d."], "values": {"filled_shells": {"Hf 5d": {"electrons_per_atom": 2.8, "centre_eV": -2.16, "lower_mark_eV": -6.4, "upper_mark_eV": -0.6}, "Zr 4d": {"electrons_per_atom": 2.9, "centre_eV": -1.96, "lower_mark_eV": -5.7, "upper_mark_eV": -0.5}, "Nb 4d": {"electrons_per_atom": 4.3, "centre_eV": -1.54, "lower_mark_eV": -2.8, "upper_mark_eV": -0.4}, "O 2p": {"electrons_per_atom": 4.8, "centre_eV": -7.57, "lower_mark_eV": -8.5, "upper_mark_eV": -6.3}}, "states_at_the_fermi_level_per_eV_per_atom": 0.55, "mean_states_per_eV_per_atom_in_ranges_from_the_fermi_level": {"−1.5 to 0 eV": 0.78, "−0.3 to 0 eV": 0.56, "0 to 0.3 eV": 0.75, "0 to 1.5 eV": 0.98}, "shares_at_the_fermi_level_percent": {"Zr 4d": 35, "Nb 4d": 32, "Hf 5d": 15, "O 2p": 1, "the rest": 17}, "states_at_the_fermi_level_per_eV_per_atom_of_its_element": {"Hf 5d": 0.41, "Zr 4d": 0.49, "Nb 4d": 0.88, "O 2p": 0.026}}, "structure": {"cell": {"a": 4.519, "c": 4.38}, "sites": [["Hf", "1a", 0, 0, 0], ["Zr", "2e", 0, 0.5, 0.5], ["Nb", "1c", 0.5, 0.5, 0], ["O", "1b", 0, 0, 0.5]], "relaxed_in": "r²SCAN", "starting_structure": "a calculated one from the Alexandria database"}, "ground_state": {"method": "r²SCAN", "program": "our DFT code", "energy_above_hull_meV_per_atom": 93, "magnetic_order": "none"}, "notes_on_the_results": {"notes": ["Within 1.5 eV of the Fermi level the density of states, per eV and atom and averaged over about 0.1 eV, is highest (1.27) at +0.85 eV. Within 1.5 eV of the Fermi level it is lowest (0.55) at the Fermi level."]}, "run_times": {"this_property": ["Our DFT code, r²SCAN single point with density of states (5 atoms, 8×8×8 k-mesh, 15×15×15 k-mesh for the density of states): 35 s on 4 vCPUs (Intel Xeon)."]}}